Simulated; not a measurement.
{"formula": "Tl3Cu2NiBr9", "space_group": "P-3m1", "property": "Bader charges", "method": {"name": "r²SCAN+U+rVV10 (U = 3 eV on Cu and 2.4 eV on Ni), with Bader's analysis of the density", "program": "our DFT code", "known_error": "In our tests on over 100 crystals, our DFT code's and VASP's mean charges of an element differed by 0.01 e in the median, and by about 0.3 e at most, in perchlorates, where our DFT code's match a calculation with all the electrons."}, "notes": ["A Bader charge is not an oxidation state: in a salt it's usually smaller, and in an alloy it also counts how the atoms share the space.", "Our own script averages the atoms' charges, and gives any maximum of the density on a bond between two like atoms of a non-metal or metalloid to those atoms.", "Electrons between the atoms, as in an electride, count as an atom's unless the density has a maximum there.", "The values leave out spin–orbit coupling.", "The remaining notes are on the crystal's structure and ground state.", "r²SCAN+U+rVV10 can choose the wrong magnetic order, or give one to a crystal that really has none."], "caution": "The crystal's structure or ground state is in some doubt; see the notes after the results.", "structure": {"cell": {"a": 7.181, "c": 8.762}, "sites": [["Tl", "1a", 0, 0, 0], ["Tl", "2d", "1/3", "2/3", 0.3327], ["Cu", "2d", "1/3", "2/3", 0.8353], ["Ni", "1b", 0, 0, 0.5], ["Br", "3e", 0.5, 0, 0], ["Br", "6i", 0.1653, 0.8347, 0.6653]], "relaxed_in": "r²SCAN+U+rVV10 (U = 3 eV on Cu and 2.4 eV on Ni)", "starting_structure": "a calculated one from the Alexandria database"}, "values": {"mean_charges_e": {"Tl": 0.75, "Cu": 0.75, "Ni": 0.98, "Br": -0.53}, "mean_basin_volumes_Å3": {"Tl": 30.2, "Cu": 11.4, "Ni": 10.8, "Br": 29.7}}, "ground_state": {"method": "r²SCAN+U+rVV10", "program": "our DFT code", "energy_above_hull_meV_per_atom": 62, "magnetic_order": "ferrimagnetic"}, "notes_on_the_results": {"notes": ["The remaining notes are on the crystal's structure and ground state.", "The ground state's Fermi level lies about 1.1 eV below a gap of about 0.6 eV, with 2 holes between them for every 15 atoms.", "The crystal comes out as a metal with its U, which suits insulators: a U favours moments, and an order of charges or orbitals that would open a gap can be missed."]}, "run_times": {"this_property": ["Our DFT code, r²SCAN+U+rVV10 single point with Bader charges (15 atoms, 384 k-points, spin-polarised): 34 s on 16 vCPUs (AMD EPYC)."]}}